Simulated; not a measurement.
{"formula": "La3ZrSb5", "space_group": "P6_3/mcm", "property": "orbital make-up of the electronic states", "method": {"name": "r²SCAN+rVV10, with Löwdin's projections of the states", "program": "our DFT code", "known_error": "In our tests on 61 crystals, our DFT code and VASP agreed within 0.05 eV on a centre and 1 point on a share nine times in ten, but another choice of orbitals often changes a share by 10 to 60% of itself, and typically moves a centre by 0.1 eV, or by 0.3 for an early metal's d and 0.7 for a metal's p."}, "notes": ["Our DFT code projects the states on free atoms' orbitals, made orthogonal by Löwdin's method, and our own script averages over energy, so counts and shares are approximate.", "A shell's centre is the mean energy of the middle 80% of its filled states, over all its element's atoms, and its marks are the means around their 10% and 90% points. Its count includes its share of the bonds, so a formally empty shell has one too.", "Energies are from the Fermi level, and states are counted down to −12 eV, or −17 for La 5d, Zr 4d, Sb 5s and Sb 5p. A shell may have gaps between its marks, so its centre is a mean and needn't be a level. Weight in a distant band can pull a mark far out, and the centre too.", "Densities of states are of both spins, and are converged to about 5%, except beside narrow peaks and in dips. Those at the Fermi level are averaged over about 0.1 eV, so beside a steep edge they take in its tail.", "The rest of the states lies in shells that aren't named, such as most elements' outer s, or in no orbital, as between the atoms. Most metals' empty p shells aren't projected on, so their neighbours' counts and shares take in part of that weight.", "The d shell of La is wide enough to take in part of the neighbours' states, so its weight in the filled states and at the Fermi level can be too high.", "The f shell of La is empty in the free atom, so its count is mixed in from other states, and its weight in the filled states and at the Fermi level depends much on the projection.", "These states are calculated without spin–orbit coupling, which would split Sb 5p."], "structure": {"cell": {"a": 9.634, "c": 6.373}, "sites": [["La", "6g", 0.3829, 0, 0.25], ["Zr", "2b", 0, 0, 0], ["Sb", "4d", "1/3", "2/3", 0], ["Sb", "6g", 0.7414, 0, 0.25]], "relaxed_in": "r²SCAN+rVV10", "starting_structure": "a calculated one from the Materials Project"}, "values": {"filled_shells": {"La 5d": {"electrons_per_atom": 2.1, "centre_eV": null, "lower_mark_eV": null, "upper_mark_eV": -0.9}, "La 4f": {"electrons_per_atom": 0.2, "centre_eV": -1.4, "lower_mark_eV": -4.2, "upper_mark_eV": -0.3}, "Zr 4d": {"electrons_per_atom": 3.1, "centre_eV": -2.22, "lower_mark_eV": null, "upper_mark_eV": -0.7}, "Sb 5s": {"electrons_per_atom": 1.6, "centre_eV": -9.13, "lower_mark_eV": -10.0, "upper_mark_eV": -6.6}, "Sb 5p": {"electrons_per_atom": 3.5, "centre_eV": -2.38, "lower_mark_eV": -4.0, "upper_mark_eV": -0.8}}, "states_at_the_fermi_level_per_eV_per_atom": 0.35, "mean_states_per_eV_per_atom_in_ranges_from_the_fermi_level": {"−1.5 to 0 eV": 0.62, "−0.3 to 0 eV": 0.31, "0 to 0.3 eV": 0.37, "0 to 1.5 eV": 0.51}, "shares_at_the_fermi_level_percent": {"Sb 5p": 54, "La 5d": 20, "Zr 4d": 14, "La 4f": 7, "Sb 5s": 1, "the rest": 3}, "states_at_the_fermi_level_per_eV_per_atom_of_its_element": {"La 5d": 0.21, "La 4f": 0.075, "Zr 4d": 0.45, "Sb 5s": 0.009, "Sb 5p": 0.34}}, "ground_state": {"method": "r²SCAN+rVV10", "program": "our DFT code", "energy_above_hull_meV_per_atom": 0, "magnetic_order": "none"}, "notes_on_the_results": {"notes": ["Part of La 5d lies far down, among the s bands, which pull its lower mark down to −8.3 eV, and can pull its centre too, which comes out at −2.78 eV, so neither is given as a value.", "Part of Zr 4d lies far down, among the s bands, which pull its lower mark down to −6.1 eV, so that isn't given as a value.", "Within 1.5 eV of the Fermi level the density of states, per eV and atom and averaged over about 0.1 eV, is highest (1.20) at −1.25 eV. It stays above half of that from −1.88 to −1.02 eV, which reaches beyond those 1.5 eV. Within 1.5 eV of the Fermi level it is lowest (0.12) at +0.45 eV."]}, "run_times": {"this_property": ["Our DFT code, r²SCAN+rVV10 single point with density of states (18 atoms, 150 k-points, 704-point k-mesh for the density of states): 45 s on 16 vCPUs (AMD EPYC)."]}}